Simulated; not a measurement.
{"material": "amorphous SiO₂/largely crystalline HfO₂ with an oxide layer of 75% B and 25% Hg", "family": "dipole layers between amorphous silica and largely crystalline hafnia", "design": {"dopant": "Hg", "codopant": "B", "share": 75}, "added_cations_1e14_per_cm2": {"B": 5.44, "Hg": 1.81}, "method": "Learned potentials made this structure. NEP89 quenched the two films, and PET-MAD relaxed them, and then, with every mass set to 25 u, melted the middle of the stack at 5000 K, held it at 3200 K for 4.5 ps, cooled it to 1400 K in 9 ps and then to 100 K, and relaxed it. r²SCAN at 500 eV (PAW, Γ point, dipole correction) then relaxed it for up to 12 steps, towards 0.12 eV/Å. Atoms tagged 0 stayed where the potentials put them, and those tagged 2 moved as one body. The undoped stacks' and crystalline oxides' values were calculated beforehand in the DFT code, with the same PAW files. A threshold shift is the vacuum step of a blank, which is the same stack with a layer of HfO₂, less this stack's.", "check_against_measurements": "This method missed its check: for six elements, differences between mean shifts were 0.32 V off, where 0.25 was allowed and predicting no change gives 0.44. That supports a large change's direction, and not its size. The other quantities are unchecked. No measured shift was compared for B. No measured shift was compared for Hg.", "limits": "There is no silicon channel, gate metal or fixed charge, and the layer was put at the interface by hand. The potentials have no explicit long-range electrostatics. PET-MAD's energies favour large dipoles more than r²SCAN's do, so it probably exaggerates differences between layers. The slab's free faces can set its gap. The melt's height is fixed by an assumed volume for each oxide, which the added thickness mostly repeats.", "note": "This is one small glass. Its step scatters from glass to glass by 0.6 to 1.2 V, depending on the layer, so only the mean of many is a prediction. A state's shares are as the DFT code divides it among the atoms, and another division would give other shares.", "zero_of_the_shifts": "The blank only adds HfO₂ to HfO₂, which should shift nothing, yet its vacuum step lies 0.26 ± 0.05 V from that of the stack with no layer, for an unknown cause. So the zero of these shifts is unsure by about that much, and those from the blank were mostly more negative than the measured ones.", "threshold_shift_of_all_cells_V": {"mean": -0.563, "standard_error": 0.1, "cells": 96, "mean_from_the_stack_with_no_layer": -0.303}, "r2SCAN": {"vacuum_step_hafnia_less_silica_eV": -2.223, "slab_gap_eV": 3.454, "highest_filled_state_shares": {"Si": 0.03, "O": 0.86, "Hf": 0.0, "Hg": 0.1, "B": 0.0}, "lowest_empty_state_shares": {"Si": 0.0, "O": 0.4, "Hf": 0.6, "Hg": 0.0, "B": 0.0}, "threshold_shift_V": 0.081, "largest_force_left_eV_per_angstrom": 0.109, "dopants": {"B": {"effective_coordination_number": 2.96, "oxygen_bond_angstrom": 1.367, "share_of_its_oxygens_on_Si": 0.41, "share_of_its_oxygens_on_Hf": 0.47}, "Hg": {"effective_coordination_number": 2.0, "oxygen_bond_angstrom": 1.965, "share_of_its_oxygens_on_Si": 0.75, "share_of_its_oxygens_on_Hf": 0.0}}, "Si_O_Si_bridges": 42, "oxygens_on_one_Si": 12, "O_O_bonds": 0}, "structure_from_the_learned_potentials": {"cell_angstrom": [10.5, 10.5, 29.0], "elements": "Si Si O O O Si O Si Si O O Si O O Si O O O O O O Si O O Si Si Si Si O O O Si O O O O Si O Si O O O O O Si O O O Si O O Si O Si O O Si O O O Si O Si O O O O O Si O Si O Hf O Hf O O O O O O O O O Hf Hf Hf Hf O O O O O O O Hf Hf Hf O O O O O Hf Hf O O O O Hf O Hf O O O Hf O Hf Hf O Hf O O Hf O O O O Hf Hf Hf O Hf O O O O O Hf O Hf O O O O O O O Hg B B O Hg B O O B B O B O O O", "tags": "1101001110111000010010110100001001100010000000110111110001011111001110111111111111212121212221121122212222212222121221221212122121211121211112221111111111111111111", "positions_angstrom": [[10.3, 5.158, 12.875], [5.73, 7.545, 9.606], [6.332, 1.3, 5.305], [3.087, 6.377, 13.091], [5.314, 8.679, 8.512], [4.929, 1.329, 6.158], [9.25, 4.702, 16.722], [4.905, 3.108, 12.759], [1.053, 10.461, 11.748], [9.841, 3.925, 7.032], [3.582, 3.873, 12.267], [8.744, 0.942, 12.351], [0.699, 2.731, 11.516], [1.359, 10.039, 5.551], [8.41, 9.022, 7.499], [3.289, 8.158, 5.732], [5.456, 6.79, 6.528], [6.194, 4.008, 12.47], [3.045, 9.826, 7.744], [9.927, 9.384, 7.07], [4.538, 6.601, 10.12], [8.284, 3.799, 7.493], [2.894, 2.099, 10.112], [10.278, 0.449, 12.664], [10.483, 0.13, 6.196], [10.182, 8.082, 12.352], [7.74, 1.018, 6.079], [6.879, 6.454, 7.222], [4.402, 2.863, 6.238], [0.426, 1.409, 7.067], [0.806, 0.5, 10.222], [3.821, 6.833, 6.511], [3.861, 0.31, 5.468], [6.263, 1.313, 15.615], [8.887, 2.177, 11.305], [8.003, 7.577, 6.894], [0.567, 2.962, 7.458], [3.082, 6.84, 7.989], [1.285, 2.062, 10.161], [7.867, 2.301, 7.066], [8.279, 9.181, 9.091], [9.19, 0.723, 5.325], [6.716, 6.516, 8.842], [3.444, 5.372, 5.884], [4.472, 10.071, 8.518], [1.948, 3.514, 6.884], [8.086, 1.457, 13.72], [4.275, 10.404, 10.08], [2.856, 9.693, 6.114], [0.172, 6.589, 12.322], [4.904, 1.718, 11.865], [3.425, 5.79, 9.251], [6.462, 8.297, 10.818], [7.653, 2.036, 15.197], [8.104, 3.951, 9.085], [0.556, 2.949, 9.076], [3.469, 4.04, 6.834], [1.002, 8.87, 11.852], [7.447, 10.14, 6.861], [9.631, 8.556, 13.791], [8.363, 4.944, 15.411], [9.698, 8.977, 16.087], [2.617, 5.144, 12.168], [9.529, 4.378, 11.687], [3.98, 4.497, 8.339], [5.157, 0.792, 7.692], [2.419, 5.385, 10.503], [7.834, 10.39, 11.54], [3.692, 1.034, 11.076], [7.414, 4.981, 6.798], [7.89, 9.044, 10.654], [9.011, 8.11, 11.276], [7.787, 6.502, 19.62], [4.27, 7.793, 18.163], [9.741, 3.843, 18.39], [4.829, 2.679, 14.308], [7.684, 10.125, 18.059], [7.599, 3.064, 18.499], [7.438, 3.649, 15.148], [0.778, 2.536, 17.957], [6.368, 8.25, 16.461], [9.527, 2.515, 20.04], [2.474, 9.51, 23.687], [6.112, 7.779, 19.945], [2.472, 2.826, 22.161], [2.543, 3.794, 17.709], [5.972, 8.075, 22.167], [7.792, 1.148, 19.469], [4.223, 6.672, 21.681], [6.392, 5.054, 19.255], [9.474, 9.506, 23.692], [7.722, 9.194, 21.874], [2.472, 1.45, 23.634], [9.407, 7.884, 19.943], [2.492, 7.4, 20.082], [4.225, 0.161, 23.258], [9.41, 9.017, 18.014], [2.26, 6.393, 14.947], [2.473, 6.7, 23.636], [0.723, 9.193, 21.871], [0.726, 6.672, 21.68], [2.033, 1.763, 14.77], [0.722, 3.943, 21.868], [5.973, 2.827, 22.161], [7.724, 0.159, 23.26], [2.47, 4.258, 23.688], [7.721, 6.674, 21.68], [3.612, 4.928, 18.875], [4.222, 1.422, 21.677], [7.723, 5.41, 23.26], [0.725, 1.422, 21.676], [9.473, 2.826, 22.161], [9.35, 5.308, 19.736], [5.974, 4.255, 23.69], [5.884, 2.796, 20.008], [4.222, 5.41, 23.262], [7.724, 1.422, 21.677], [2.677, 9.016, 17.495], [0.724, 5.409, 23.259], [9.473, 6.697, 23.634], [0.877, 1.304, 19.595], [4.223, 3.944, 21.873], [9.342, 5.094, 14.139], [9.473, 8.076, 22.165], [0.831, 8.173, 18.157], [4.226, 9.196, 21.87], [9.473, 1.446, 23.63], [4.333, 10.274, 17.82], [2.474, 8.076, 22.164], [4.094, 1.227, 19.339], [0.724, 0.161, 23.257], [9.734, 0.122, 19.246], [5.861, 9.163, 18.222], [4.064, 0.615, 15.244], [5.972, 9.504, 23.695], [2.335, 10.5, 19.276], [9.474, 4.256, 23.688], [2.488, 2.535, 20.066], [4.294, 6.508, 19.603], [8.073, 7.315, 17.755], [0.67, 6.685, 19.547], [5.974, 1.444, 23.628], [7.724, 3.944, 21.871], [5.97, 6.695, 23.636], [2.982, 7.85, 15.937], [1.312, 4.628, 13.116], [5.961, 0.251, 19.707], [2.528, 4.782, 16.034], [0.158, 1.655, 15.416], [10.113, 8.204, 15.04], [9.879, 3.096, 11.45], [2.572, 0.427, 12.11], [6.972, 4.046, 10.664], [6.577, 3.675, 19.217], [2.042, 10.443, 16.279], [0.966, 5.044, 18.503], [2.71, 0.777, 15.418], [7.274, 7.296, 16.514], [0.431, 7.127, 15.16], [5.027, 1.547, 15.052], [8.835, 1.698, 16.26], [3.929, 2.392, 17.792], [7.498, 6.31, 15.605]]}, "structure_after_r2SCAN": {"cell_angstrom": [10.5, 10.5, 29.0], "elements": "Si Si O O O Si O Si Si O O Si O O Si O O O O O O Si O O Si Si Si Si O O O Si O O O O Si O Si O O O O O Si O O O Si O O Si O Si O O Si O O O Si O Si O O O O O Si O Si O Hf O Hf O O O O O O O O O Hf Hf Hf Hf O O O O O O O Hf Hf Hf O O O O O Hf Hf O O O O Hf O Hf O O O Hf O Hf Hf O Hf O O Hf O O O O Hf Hf Hf O Hf O O O O O Hf O Hf O O O O O O O Hg B B O Hg B O O B B O B O O O", "tags": "1101001110111000010010110100001001100010000000110111110001011111001110111111111111212121212221121122212222212222121221221212122121211121211112221111111111111111111", "positions_angstrom": [[10.539, 5.092, 12.972], [5.749, 7.555, 9.606], [6.332, 1.3, 5.305], [3.381, 6.365, 13.026], [5.314, 8.679, 8.512], [4.929, 1.329, 6.158], [9.639, 4.483, 16.896], [5.069, 3.006, 12.792], [1.132, 10.386, 11.666], [9.841, 3.925, 7.032], [3.829, 3.872, 12.25], [8.843, 0.892, 12.288], [0.81, 2.71, 11.525], [1.359, 10.039, 5.551], [8.41, 9.022, 7.499], [3.289, 8.158, 5.732], [5.456, 6.79, 6.528], [6.425, 3.823, 12.567], [3.045, 9.826, 7.744], [9.927, 9.384, 7.07], [4.553, 6.617, 10.116], [8.284, 3.799, 7.493], [2.954, 2.104, 10.118], [10.356, 0.344, 12.594], [10.483, 0.13, 6.196], [10.298, 8.016, 12.338], [7.74, 1.018, 6.079], [6.879, 6.454, 7.222], [4.402, 2.863, 6.238], [0.426, 1.409, 7.067], [0.89, 0.488, 10.166], [3.821, 6.833, 6.511], [3.861, 0.31, 5.468], [6.519, 1.247, 15.617], [9.018, 2.118, 11.241], [8.003, 7.577, 6.894], [0.567, 2.962, 7.458], [3.082, 6.84, 7.989], [1.341, 2.062, 10.137], [7.867, 2.301, 7.066], [8.279, 9.181, 9.091], [9.19, 0.723, 5.325], [6.716, 6.516, 8.842], [3.444, 5.372, 5.884], [4.472, 10.071, 8.518], [1.948, 3.514, 6.884], [8.243, 1.423, 13.67], [4.289, 10.387, 10.08], [2.856, 9.693, 6.114], [0.206, 6.498, 12.274], [4.976, 1.64, 11.881], [3.458, 5.797, 9.237], [6.503, 8.27, 10.827], [7.92, 1.916, 15.187], [8.104, 3.951, 9.085], [0.556, 2.949, 9.076], [3.469, 4.04, 6.834], [1.091, 8.79, 11.74], [7.447, 10.14, 6.861], [9.914, 8.465, 13.848], [8.769, 4.773, 15.577], [10.196, 8.834, 16.15], [2.846, 5.129, 12.136], [9.599, 4.255, 11.948], [3.98, 4.497, 8.339], [5.157, 0.792, 7.692], [2.502, 5.346, 10.511], [7.863, 10.388, 11.511], [3.737, 1.021, 11.08], [7.414, 4.981, 6.798], [7.926, 9.018, 10.661], [9.053, 8.13, 11.35], [8.385, 6.301, 19.698], [4.839, 7.654, 18.276], [10.33, 3.66, 18.509], [5.003, 2.564, 14.341], [8.284, 9.913, 18.2], [8.198, 2.823, 18.63], [7.797, 3.538, 15.24], [1.35, 2.367, 18.015], [6.942, 8.167, 16.56], [10.146, 2.304, 20.13], [3.092, 9.244, 23.772], [6.713, 7.558, 20.039], [3.09, 2.56, 22.247], [3.088, 3.678, 17.651], [6.589, 7.809, 22.253], [8.414, 0.916, 19.568], [4.84, 6.406, 21.767], [7.01, 4.838, 19.333], [10.091, 9.24, 23.777], [8.339, 8.928, 21.96], [3.089, 1.184, 23.719], [10.011, 7.674, 20.024], [3.095, 7.167, 20.177], [4.842, -0.105, 23.344], [10.009, 8.814, 18.084], [2.75, 6.348, 14.938], [3.09, 6.434, 23.722], [1.34, 8.928, 21.957], [1.343, 6.407, 21.766], [2.33, 1.66, 14.948], [1.34, 3.678, 21.954], [6.59, 2.561, 22.247], [8.341, -0.106, 23.345], [3.088, 3.993, 23.774], [8.338, 6.408, 21.766], [4.204, 4.798, 18.802], [4.839, 1.157, 21.763], [8.34, 5.144, 23.346], [1.342, 1.156, 21.761], [10.09, 2.56, 22.247], [9.959, 5.119, 19.85], [6.591, 3.989, 23.776], [6.434, 2.607, 20.09], [4.84, 5.144, 23.348], [8.341, 1.156, 21.762], [3.248, 8.877, 17.542], [1.341, 5.144, 23.345], [10.09, 6.431, 23.72], [1.494, 1.122, 19.656], [4.84, 3.678, 21.959], [9.808, 4.996, 14.377], [10.09, 7.81, 22.251], [1.43, 7.968, 18.231], [4.843, 8.93, 21.956], [10.09, 1.18, 23.716], [4.918, 10.134, 17.851], [3.091, 7.81, 22.25], [4.683, 1.089, 19.366], [1.341, -0.105, 23.343], [10.361, -0.074, 19.303], [6.42, 9.009, 18.335], [4.353, 0.467, 15.294], [6.59, 9.238, 23.781], [2.941, 10.318, 19.34], [10.091, 3.991, 23.774], [3.095, 2.33, 20.161], [4.886, 6.31, 19.661], [8.636, 7.153, 17.844], [1.275, 6.492, 19.624], [6.591, 1.178, 23.714], [8.341, 3.678, 21.957], [6.587, 6.429, 23.722], [3.541, 7.744, 15.971], [1.578, 4.628, 13.102], [6.541, 0.082, 19.778], [3.009, 4.708, 16.003], [0.433, 1.497, 15.475], [10.544, 8.13, 15.029], [9.984, 3.037, 11.53], [2.613, 0.398, 12.099], [7.074, 3.957, 10.72], [7.168, 3.461, 19.307], [2.407, 10.295, 16.431], [1.542, 4.868, 18.543], [3.015, 0.644, 15.539], [7.795, 7.165, 16.638], [0.948, 7.117, 15.057], [5.275, 1.44, 15.078], [9.085, 1.437, 16.206], [4.443, 2.243, 17.82], [7.909, 6.134, 15.772]]}, "run_times": ["melt and quench of 2 cells with the learned potential PET-MAD, 64 runs (163 atoms): 2,008 to 6,392 s each on 4 vCPUs (AMD EPYC, Intel Xeon).", "r²SCAN relaxation, 120 runs (163 atoms): 135 to 1,587 s each on 16 vCPUs (AMD EPYC, Intel Xeon).", "HSE06 single point, 3 runs (163 atoms): 745 to 1,022 s each on 16 vCPUs (Intel Xeon)."]}